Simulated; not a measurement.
{"formula": "FePd5Pt6", "space_group": "Cmmm", "property": "Bader charges", "method": {"name": "r²SCAN, with Bader's analysis of the density", "program": "our DFT code", "known_error": "In our tests on over 100 crystals, our DFT code's and VASP's mean charges of an element differed by 0.01 e in the median, and by about 0.3 e at most, in perchlorates, where our DFT code's match a calculation with all the electrons."}, "notes": ["Sites are numbered by element in the order of the structure's list, and are given only where an element's atoms differ by 0.05 e or more.", "A Bader charge is not an oxidation state: in a salt it's usually smaller, and in an alloy it also counts how the atoms share the space.", "Our own script averages the atoms' charges, and gives any maximum of the density on a bond between two like atoms of a non-metal or metalloid to those atoms.", "Electrons between the atoms, as in an electride, count as an atom's unless the density has a maximum there.", "The values leave out spin–orbit coupling.", "The remaining notes are on the crystal's structure and ground state.", "r²SCAN puts the magnetic metals Cr, Fe and Co too low in energy beside many of their compounds, so one that has been made can seem unstable, most of all where that element is among its competing phases.", "r²SCAN can give a metal moments that are too large, or that the real one lacks, and can choose the wrong order."], "structure": {"cell": {"a": 3.887, "b": 11.706, "c": 7.866}, "sites": [["Fe", "2a", 0, 0, 0], ["Pd", "2d", 0, 0, 0.5], ["Pd", "4i", 0, 0.3366, 0], ["Pd", "4j", 0, 0.3347, 0.5], ["Pt", "4l", 0, 0.5, 0.2412], ["Pt", "8n", 0, 0.1651, 0.2461]], "relaxed_in": "r²SCAN", "starting_structure": "a guess, made by putting other elements into another crystal's structure, and relaxing or resizing it with learned potentials"}, "values": {"mean_charges_e": {"Fe": 1.02, "Pd": 0.09, "Pt": -0.24}, "charges_of_unlike_sites_e": {"Pd1": 0.11, "Pd2": 0.05, "Pd3": 0.11}, "mean_basin_volumes_Å3": {"Fe": 9.6, "Pd": 14.1, "Pt": 16.5}}, "ground_state": {"method": "r²SCAN", "program": "our DFT code", "energy_above_hull_meV_per_atom": 4, "magnetic_order": "ferromagnetic"}, "run_times": {"this_property": ["Our DFT code, r²SCAN single point with Bader charges (12 atoms, 540 k-points, spin-polarised): 45 s on 16 vCPUs (AMD EPYC)."]}}